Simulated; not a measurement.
{"formula": "Ti3CrIr2", "space_group": "P4/mmm", "property": "magnetic ordering temperature, exchange couplings and magnons", "method": {"name": "r²SCAN linear response, with a classical Monte Carlo", "program": "The DFT code and UppASD 6.0.2"}, "notes": ["The spins are turned slightly, with all the electrons free to relax, and the energy is mapped on E = −Σ J e·e over pairs of unit vectors, so a positive J favours parallel spins.", "The Curie–Weiss temperature is much rougher than an ordering temperature, and can have the wrong sign where couplings compete.", "A coupling's neighbours are the number of such pairs that an atom of its first site has, on average.", "An element's sites are numbered as they come in the structure.", "The values leave out spin–orbit coupling.", "The remaining notes are on the crystal's structure and ground state.", "r²SCAN puts the magnetic metals Cr, Fe and Co too low in energy beside many of their compounds, so one that has been made can seem unstable, most of all where that element is among its competing phases.", "r²SCAN can give a metal moments that are too large, or that the real one lacks, and can choose the wrong order."], "caution": "Some of these results are doubtful; see the notes after them.", "values": {"curie_temperature_K": 377, "mean_field_temperature_K": 585, "curie_weiss_temperature_K": 585, "model_keeps_the_order": true, "magnon_bandwidth_meV": 448, "mean_spins_by_hirshfeld_partitioning_μB": {"Cr": 1.02}, "chief_couplings": [{"pair": "Cr–Cr", "distance_Å": 3.06, "neighbours": 4, "J_meV": 27.8}, {"pair": "Cr–Cr", "distance_Å": 4.33, "neighbours": 4, "J_meV": 6.7}, {"pair": "Cr–Cr", "distance_Å": 6.13, "neighbours": 4, "J_meV": 3.0}, {"pair": "Cr–Cr", "distance_Å": 9.25, "neighbours": 2, "J_meV": -0.9}]}, "structure": {"cell": {"a": 3.063, "c": 9.252}, "sites": [["Ti", "1a", 0, 0, 0], ["Ti", "2g", 0, 0, 0.3444], ["Cr", "1d", 0.5, 0.5, 0.5], ["Ir", "2h", 0.5, 0.5, 0.1661]], "relaxed_in": "r²SCAN", "starting_structure": "a guess, made by putting other elements into a known structure and scaling its cell"}, "ground_state": {"method": "r²SCAN", "program": "dft", "energy_above_hull_meV_per_atom": 60, "magnetic_order": "ferromagnetic"}, "notes_on_the_results": {"notes": ["In this calculation it is a metal. The moment on Ti2 (0.26 μB) counts as induced, and not as a spin. Induced moments are by Hirshfeld's partitioning. The spins of Cr are given the atoms' own moments, by Hirshfeld's partitioning, since the DFT code's figure for the moment that turns with each is much smaller, or of the other sign. The magnons depend on that choice, and are rough.", "All of one atom's couplings add up to: Cr +151 meV. The model fades them out between 12 and 24 Å, and each sum is of the faded ones, though the chief couplings are given whole.", "In the model this order is stable against every small turn, so no spiral, canting or other order lies lower.", "Moments this small change their size as they turn, which the model leaves out, so the temperatures may be wrong by a factor of two or more.", "The magnons are from linear spin-wave theory without anisotropy, and the stiffness D of ħω = Dq² is 2020 meV Å², the geometric mean of three principal values that run from 810 to 3200. That is an exchange stiffness A of 3.3 pJ/m. The stiffness is for the crystal's own net moment, which is 0.35 times the sum of the model's spins. With the two so far apart, neither stiffness is given as a value. The higher magnons would be broadened by the electrons' spin flips. The model holds these small moments at a fixed size, so its magnons may be far off.", "The response is on a k-mesh of 1,024 points, with a smearing of 0.1 eV.", "A metal's distant couplings converge slowly. In our test on 142 metals of up to 16 atoms, by the force theorem, a k-mesh 1.5 times as fine, with the couplings faded out by 36 Å, changed the mean-field temperature by a median 1%. It changed those stiffnesses and magnon speeds that we would give as values by a median 3%, and one in ten by over 14%, and it reversed the order's stability against small turns in 9 of the metals.", "The remaining notes are on the crystal's structure and ground state.", "The crystal lies 60 meV per atom above another structure of this formula, one built by analogy with a form of Ti₃CrCo₂, in space group Cmmm."]}, "run_times": {"this_property": ["r²SCAN single point (6 atoms, 243 k-points, spin-polarised, light settings): 5 s on 4 vCPUs (Intel Xeon).", "r²SCAN single point with exchange couplings (6 atoms, 1,024 k-points, spin-polarised): 6.7 min on 4 vCPUs (Intel Xeon).", "UppASD, classical Heisenberg Monte Carlo temperature scan with the model's ground state and spin waves (1 spin and 334 couplings per cell, supercells of some thousands of spins): 4.4 min on 2 vCPUs (Intel Xeon).", "Together these used 36 vCPU-minutes."]}}